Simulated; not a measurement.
{"formula": "GdYZn2As2O2", "space_group": "P4mm", "property": "relaxed structure and formation energy", "method": {"name": "r²SCAN", "program": "dft", "known_error": "On compounds other than oxides and halides in our tests, it missed measured formation enthalpies by 0.06 eV per atom and volumes by 1.6% on average. Its competing phases and elements may have used any of our builds. Put on one zero, their energies agreed within 0.13 meV per atom in nine of ten, but about one magnetic run in fifty ended in another state."}, "notes": ["A learned potential took the relaxation's first steps, and DFT finished it. No distortion of lower symmetry was looked for, except any that an order of spins or orbitals brings, so the crystal may be unstable against one.", "The hull is built from a list of measured and predicted phases of these elements, in the same method. Most of those were relaxed by a learned potential and then loosely by DFT, which in a few left the potential's cell as it was.", "In our tests the cohesive energies of 22 transition metals missed by 0.4 eV per atom on average, and a compound carries its elements' errors in proportion.", "A label such as As1 counts that element's sites, in the structure's order.", "Our list of phases has no other structure of this formula, so none was compared.", "Its gap is called direct or indirect in the zone of the magnetic cell, which is twice as large as the crystal's primitive cell and folds its bands.", "The gap in r²SCAN is typically 20 to 30% too narrow, by our tests.", "r²SCAN can choose the wrong magnetic order, or give one to a crystal that really has none."], "structure": {"cell": {"a": 3.953, "c": 8.9}, "sites": [["Gd", "1a", 0, 0, 0], ["Y", "1b", 0.5, 0.5, 0.2479], ["Zn", "2c", 0.5, 0, 0.6257], ["As", "1a", 0, 0, 0.4467], ["As", "1b", 0.5, 0.5, 0.8051], ["O", "2c", 0.5, 0, 0.128]], "relaxed_in": "r²SCAN", "before_relaxation": {"source": "a calculated one from the Open Quantum Materials Database", "space_group": "P4mm", "cell": {"a": 3.966, "c": 8.915}, "sites": [["Gd", "1a", 0, 0, 0], ["Y", "1b", 0.5, 0.5, 0.2479], ["Zn", "2c", 0.5, 0, 0.6246], ["As", "1a", 0, 0, 0.4423], ["As", "1b", 0.5, 0.5, 0.807], ["O", "2c", 0.5, 0, 0.1257]]}}, "values": {"formation_energy_eV_per_atom": -2.018, "energy_above_hull_meV_per_atom": 1, "cohesive_energy_eV_per_atom": 4.83, "band_gap_eV": 1.49, "gap_is_direct": true, "least_direct_gap_eV": 1.49, "density_g_per_cm3": 6.67, "volume_Å3_per_atom": 17.38, "magnetic_order": "antiferromagnetic", "kind_of_order_is_decided_in_this_method": true, "net_moment_μB_per_formula_unit": 0.0, "dimensions_of_bonding": 3, "is_polar": true, "nearest_neighbours_Å": {"Y–O": 2.25, "Gd–O": 2.28, "Zn–As": 2.54}, "neighbours": {"Gd": "4 O at 2.28 Å and 4 As at 3.29 Å [1 more As at 3.98 Å]", "Y": "4 O at 2.25 Å and 4 As at 3.31 Å [1 more As at 3.94 Å]", "Zn": "4 As at 2.54 Å and 4 Zn at 2.79 Å [ZnAs₄ tetrahedron, angles 102 to 113°]", "As1": "4 Zn at 2.54 Å and 4 Y at 3.31 Å", "As2": "4 Zn at 2.54 Å and 4 Gd at 3.29 Å", "O": "2 Y at 2.25 Å and 2 Gd at 2.28 Å"}, "shortest_distances_of_other_pairs_Å": {"Gd–Y": 3.56, "Gd–Zn": 3.87, "Y–Zn": 3.9, "Gd–Gd": 3.95, "Y–Y": 3.95}, "lowest_mixture_of_other_formulas": [{"formula": "GdZnAsO", "space_group": "P4/nmm", "share_of_atoms": 0.5, "formation_energy_eV_per_atom": -2.002, "structure_is_from": "the Materials Project"}, {"formula": "YZnAsO", "space_group": "P4/nmm", "share_of_atoms": 0.5, "formation_energy_eV_per_atom": -2.036, "structure_is_from": "the Materials Project"}], "energy_above_that_mixture_meV_per_atom": 1}, "notes_on_the_results": {"notes": ["Through its 4 As and 4 O, Gd shares faces with 4 Gd, edges with 4 Y and 4 Zn, and corners with 4 Gd and 8 Zn. Through its 4 As and 4 O, Y shares faces with 4 Y, edges with 4 Gd and 4 Zn, and corners with 4 Y and 8 Zn. Through its 4 As, Zn shares edges with 2 Gd, 2 Y and 4 Zn, and corners with 4 Gd, 4 Y and 4 Zn (Zn–As–Zn 102°).", "The formation energy is relative to ferromagnetic hcp Gd, hcp Y (ferromagnetic in r²SCAN, unlike the real metal; the moments lower that metal by about 40 meV per Y atom), hcp Zn, black As (not its usual form) and O₂ molecules."]}, "run_times": {"relaxation_and_ground_state": ["The learned potential PET-OMat, first guess at the structure, which DFT may not use (8 atoms): 8 s on 4 vCPUs (AMD EPYC).", "r²SCAN single point, 10 runs (spin-polarised): from 6 s (8 atoms, 64 k-points, light settings) to 31 s (16 atoms, 150 k-points) on 4 vCPUs, summing to 2.4 min.", "r²SCAN relaxation (8 atoms, 64 k-points, spin-polarised, 6 steps): 14 s on 4 vCPUs (AMD EPYC).", "r²SCAN single point with band energies, 3 runs (16 atoms, 150 k-points, spin-polarised): from 9 s (bands at 3 k-points) to 17 s (bands at 43 k-points) on 16 vCPUs (AMD EPYC), summing to 36 s.", "Together these used 21 vCPU-minutes."]}}